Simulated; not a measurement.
{"step": "CF* → C* + F*", "face": "Ir(211)", "about": "Part of a network of reactions for the thermal atomic layer deposition of Ir on itself. The slab was cut from the crystal at rev-vdW-DF2's lattice (a = 3.859 Å), and is 8.5 Å thick, with its lowest 50% of atoms held. It has (111) terraces three atoms wide, between (100) steps. In rev-vdW-DF2's tests of this slab with Cl, CO and an adatom, a finer k-mesh than the energies' moved an energy of adsorption by up to 0.008 eV (0.4%), a wider cell (where the site was the same) by 0.009 eV (0.5%), and more held layers by 0.02 eV (1.2%), where the percentages are of those energies' mean size.", "method": "Plane-wave PAW DFT in our DFT code. rev-vdW-DF2 made the structures and vibrations, from starts that learned potentials proposed, and r²SCAN+rVV10, optB88-vdW and RPBE are single points on those structures. optB88-vdW is close kin to rev-vdW-DF2, so their agreement shows little, and RPBE has no dispersion, so it binds large fragments too weakly. A star marks what is adsorbed. Each fragment is alone in its cell on a clean face, where a film that grows is crowded and rough. Energies are electronic, with no zero-point energy unless they say so. The slab is Ir72, with its lowest 36 atoms held, in a cell of 1.09 nm² by 25 Å, with a dipole correction. Its k-mesh is 2×2 shifted for structures and 3×3 shifted for energies, which are extrapolated from a Gaussian smearing of 0.2 eV. Each energy had a search for lower electronic states. rev-vdW-DF2's also tested for a magnet, and the other methods have spin only where it found one. Wavenumbers are with the slab held still, so by the reduced mass the stretch of a bond to one of its atoms is too low, by up to about half where that atom is much the lighter. Reactants and products are each at their lowest found, and apart, from runs that aren't among those timed here. Atoms count as bonded within 1.22 times the sum of their covalent radii plus 0.1 Å, and hollows of different stacking aren't told apart.", "search": "The learned potential PET-MAD began 18 scans and 40 guesses with the bonds half made, and refined the lowest, which it also tried at 24 other places. Another learned potential climbed from 32 copies of the lowest tops. DFT tried 4 of the lowest paths, and a lower one may exist. Moves between sites and conformers are taken to be faster than the step. One calculator jumped between all these structures, which is the likely cause of any warning on its trajectory's energy.", "known_errors": ["Against 15 barriers of small molecules on Ru, Rh, Ir and NiAl, derived from measurements (three are those of functionals that match molecular beams, one of them RPBE), the mean absolute error was 0.41 eV (46% of the mean size) in rev-vdW-DF2, 0.50 (55%) in r²SCAN+rVV10, 0.35 (39%) in optB88-vdW and 0.16 (18%) in RPBE. On average rev-vdW-DF2 put the 7 from the gas 0.56 eV (77%) too low, the 5 splittings on the surface 0.29 eV (31%) too low and the 3 recombinations 0.28 eV (22%) too high. In rev-vdW-DF2, 29 differences between them of over 0.2 eV (0.87 on average) were 58% off, and 86% had the right sign. So rev-vdW-DF2 missed our pass mark (0.2 eV and 25%, with differences under 50% off and 85% right in sign). RPBE met it. Trends between faces are barely tested. No measured case had a halogen, a precursor or a large ligand, or was on Mo or a silicide.", "A random 162 steps were searched again on PET-MAD alone, about three times as hard and from another seed. In rev-vdW-DF2 its top was over 0.1 eV lower (about 14% of a typical barrier) in 24, and that much higher in 11. Only 10 of the lower ones were converged saddles that lead to the products, and those were at most 0.5 eV lower.", "As a test of the program alone, VASP made r²SCAN+rVV10 single points on the same structures for 1099 steps of smaller fragments without spin. Its barriers differed from our DFT code's by a mean 0.004 eV (0.6% of their mean size), and by at most 0.03."], "outcome": "The top is a saddle that was converged on DFT's forces, with a negative curvature along its mode. DFT relaxations from its two sides gave the structures before and after it. Those could stop at 0.05 eV/Å, so either may be a shelf and no true minimum.", "top_above_the_reactants_eV": {"rev-vdW-DF2": 1.04, "r²SCAN+rVV10": 1.03, "optB88-vdW": 1.07, "RPBE": 1.22, "range": "0.19 eV, 17% of their mean size (0.04 eV without RPBE)"}, "reaction_energy_eV": {"rev-vdW-DF2": -0.16, "r²SCAN+rVV10": -0.34, "optB88-vdW": -0.21, "RPBE": -0.08, "range": "0.26 eV, 132% of their mean size (0.18 eV without RPBE)", "signs": "agree"}, "rates": {"about": "By transition-state theory, at kT/h over the highest in free energy of the top and the two sides, with no tunnelling, diffusion or count of equivalent paths. Where two fragments meet, a constant is per site, and is to be multiplied by both coverages. The adsorbate's atoms vibrate harmonically on a rigid slab, with imaginary modes and those under 50 cm⁻¹ raised to that, which understates the entropy of what is loosely bound.", "°C": [200, 300, 400], "forward": {"rev-vdW-DF2_zero_point_change_to_the_top_eV": -0.07, "rev-vdW-DF2_prefactor_over_the_top_at_300_°C_per_s": "8.4e+12", "log10_rate_constant_per_s": {"rev-vdW-DF2": [2.5, 4.4, 5.7], "r²SCAN+rVV10": [2.6, 4.5, 5.8], "optB88-vdW": [2.2, 4.1, 5.5], "RPBE": [0.6, 2.8, 4.3], "range": [2.0, 1.7, 1.5], "range_without_RPBE": [0.4, 0.4, 0.3]}}, "backward": {"rev-vdW-DF2_zero_point_change_to_the_top_eV": -0.04, "rev-vdW-DF2_prefactor_over_the_top_at_300_°C_per_s": "6.0e+12", "log10_rate_constant_per_s": {"rev-vdW-DF2": [0.4, 2.6, 4.1], "r²SCAN+rVV10": [-1.5, 1.0, 2.8], "optB88-vdW": [-0.4, 1.9, 3.6], "RPBE": [-0.7, 1.7, 3.4], "range": [1.9, 1.6, 1.3], "range_without_RPBE": [1.9, 1.6, 1.3]}}}, "in_rev-vdW-DF2": {"apart": {"CF*": "C to 3 Ir", "C*": "C to 3 Ir", "F*": "F to 2 Ir"}, "along_the_path": {"before": {"eV_against_the_top_on_the_structures_mesh": -0.91, "parting_C1–F2_Å": 1.36, "bonded": "C to 4 Ir"}, "top": {"eV_against_the_top_on_the_structures_mesh": 0.0, "parting_C1–F2_Å": 1.88, "bonded": "C to 4 Ir; F to 1 Ir"}, "after": {"eV_against_the_top_on_the_structures_mesh": -0.5, "parting_C1–F2_Å": 2.98, "bonded": "C to 4 Ir; F to 1 Ir"}}, "at_the_top": {"bonds_to_the_slab_Å": {"C1–Ir(s)": [2.09, 2.09, 2.09, 2.1], "F2–Ir(s)": [2.23]}, "bader_charge_e": -0.84, "bader_charges_e": {"C1": -0.3, "F2": -0.54}, "work_function_eV": {"clean": 5.53, "with_it": 5.77}, "d_band_centre_of_the_bonded_atoms_when_clean_eV": -2.1, "largest_move_of_a_slab_atom_Å": 0.09, "wavenumbers_cm-1": "311i 161 306 352 421 452", "structure_Å": "C1 0.00 0.00 0.06; F2 0.98 1.20 1.13; Ir(s) -0.63 1.40 -1.35; Ir(s) 1.50 -0.33 -1.35; Ir(s) 0.05 -2.09 0.03; Ir(s) -2.06 -0.37 0.03; Ir(s) 1.85 2.26 -0.64"}}, "run_times": ["a search for a fragment's poses with the learned potential PET-MAD (74 atoms): 97 s on 16 vCPUs (AMD EPYC).", "a search for a step's saddles with the learned potential PET-MAD (74 atoms): 640 s on 16 vCPUs (AMD EPYC).", "rev-vdW-DF2 search for a saddle and its ends in our DFT code, with the learned potential PET-MAD choosing the steps, 2 runs (74 atoms): 482 to 832 s each on 16 vCPUs (Intel Xeon).", "rev-vdW-DF2 relaxation of a slab in our DFT code (72 atoms): 37 s on 16 vCPUs (AMD EPYC).", "rev-vdW-DF2 single point on a slab in our DFT code, with a search for lower electronic states, 3 runs (72 to 74 atoms): 23 to 372 s each on 16 vCPUs (AMD EPYC).", "r²SCAN+rVV10 single point on a slab in our DFT code, with a search for lower electronic states, 2 runs (72 to 74 atoms): 120 to 154 s each on 16 vCPUs (AMD EPYC).", "optB88-vdW single point on a slab in our DFT code, with a search for lower electronic states, 2 runs (72 to 74 atoms): 48 to 94 s each on 16 vCPUs (AMD EPYC).", "RPBE single point on a slab in our DFT code, with a search for lower electronic states, 2 runs (72 to 74 atoms): 37 to 84 s each on 16 vCPUs (AMD EPYC, Intel Xeon).", "searches for saddles and their ends with a learned potential, and not DFT (74 atoms): 14 s on one shared H100.", "rev-vdW-DF2 force constants of an adsorbate by finite differences in our DFT code (74 atoms): 300 s on 16 vCPUs (Intel Xeon)."]}